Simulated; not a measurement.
{"step": "CH3C(CH)N* → CH3CN* + CH*", "face": "Ni(111)", "about": "Part of a network of reactions for the thermal atomic layer deposition of Ni on itself. The slab was cut from the crystal at rev-vdW-DF2's lattice (a = 3.497 Å), and is 6.1 Å thick, with its lowest 50% of atoms held. It's a magnet in rev-vdW-DF2, with up to 0.7 μB on an atom, and the learned potentials that proposed its structures take no spin. In rev-vdW-DF2's tests of this slab with Cl, CO and an adatom, a finer k-mesh than the energies' moved an energy of adsorption by up to 0.01 eV (0.8%), a wider cell (where the site was the same) by 0.007 eV (0.4%), and more held layers by 0.01 eV (0.6%), where the percentages are of those energies' mean size. r²SCAN+rVV10 makes the clean slab a stronger magnet than rev-vdW-DF2 does (0.81 μB an atom against 0.65), and can stand apart on it: counted from CH₄ and H₂, it puts a C atom 0.48 eV higher, against at most 0.13 on the pure metals without spin.", "method": "Plane-wave PAW DFT in our DFT code. rev-vdW-DF2 made the structures and vibrations, from starts that learned potentials proposed, and r²SCAN+rVV10, optB88-vdW and RPBE are single points on those structures. optB88-vdW is close kin to rev-vdW-DF2, so their agreement shows little, and RPBE has no dispersion, so it binds large fragments too weakly. A star marks what is adsorbed. Each fragment is alone in its cell on a clean face, where a film that grows is crowded and rough. Energies are electronic, with no zero-point energy unless they say so. The slab is Ni64, with its lowest 32 atoms held, in a cell of 0.85 nm² by 22.5 Å, with a dipole correction. Its k-mesh is 2×2 shifted for structures and 3×3 shifted for energies, which are extrapolated from a Gaussian smearing of 0.2 eV. Each energy had a search for lower electronic states. rev-vdW-DF2's also tested for a magnet, and the other methods have spin only where it found one. Wavenumbers are with the slab held still, so by the reduced mass the stretch of a bond to one of its atoms is too low, by up to about half where that atom is much the lighter. Reactants and products are each at their lowest found, and apart, from runs that aren't among those timed here. Atoms count as bonded within 1.22 times the sum of their covalent radii plus 0.1 Å, and hollows of different stacking aren't told apart.", "search": "The learned potential PET-MAD began 18 scans and 40 guesses with the bonds half made, and refined the lowest, which it also tried at 24 other places. Another learned potential climbed from 32 copies of the lowest tops. DFT tried 4 of the lowest paths, and a lower one may exist. Moves between sites and conformers are taken to be faster than the step. One calculator jumped between all these structures, which is the likely cause of any warning on its trajectory's energy.", "known_errors": ["Against 15 barriers of small molecules on Ru, Rh, Ir and NiAl, derived from measurements (three are those of functionals that match molecular beams, one of them RPBE), the mean absolute error was 0.41 eV (46% of the mean size) in rev-vdW-DF2, 0.50 (55%) in r²SCAN+rVV10, 0.35 (39%) in optB88-vdW and 0.16 (18%) in RPBE. On average rev-vdW-DF2 put the 7 from the gas 0.56 eV (77%) too low, the 5 splittings on the surface 0.29 eV (31%) too low and the 3 recombinations 0.28 eV (22%) too high. In rev-vdW-DF2, 29 differences between them of over 0.2 eV (0.87 on average) were 58% off, and 86% had the right sign. So rev-vdW-DF2 missed our pass mark (0.2 eV and 25%, with differences under 50% off and 85% right in sign). RPBE met it. Trends between faces are barely tested. No measured case had a halogen, a precursor or a large ligand, or was on Mo or a silicide.", "A random 162 steps were searched again on PET-MAD alone, about three times as hard and from another seed. In rev-vdW-DF2 its top was over 0.1 eV lower (about 14% of a typical barrier) in 24, and that much higher in 11. Only 10 of the lower ones were converged saddles that lead to the products, and those were at most 0.5 eV lower.", "As a test of the program alone, VASP made r²SCAN+rVV10 single points on the same structures for 1099 steps of smaller fragments without spin. Its barriers differed from our DFT code's by a mean 0.004 eV (0.6% of their mean size), and by at most 0.03."], "outcome": "The top is a saddle that was converged on DFT's forces, with a negative curvature along its mode. DFT relaxations from its two sides gave the structures before and after it. Those could stop at 0.05 eV/Å, so either may be a shelf and no true minimum.", "top_above_the_reactants_eV": {"rev-vdW-DF2": 0.94, "r²SCAN+rVV10": 1.14, "optB88-vdW": 0.93, "RPBE": 0.94, "range": "0.21 eV, 21% of their mean size (0.21 eV without RPBE)"}, "reaction_energy_eV": {"rev-vdW-DF2": -0.11, "r²SCAN+rVV10": 0.01, "optB88-vdW": -0.08, "RPBE": -0.09, "range": "0.12 eV, of values near zero (0.12 eV without RPBE)", "signs": "too near zero to tell"}, "rates": {"about": "By transition-state theory, at kT/h over the highest in free energy of the top and the two sides, with no tunnelling, diffusion or count of equivalent paths. Where two fragments meet, a constant is per site, and is to be multiplied by both coverages. The adsorbate's atoms vibrate harmonically on a rigid slab, with imaginary modes and those under 50 cm⁻¹ raised to that, which understates the entropy of what is loosely bound.", "°C": [200, 300, 400], "forward": {"rev-vdW-DF2_zero_point_change_to_the_top_eV": -0.08, "rev-vdW-DF2_prefactor_over_the_top_at_300_°C_per_s": "1.2e+13", "log10_rate_constant_per_s": {"rev-vdW-DF2": [3.8, 5.5, 6.7], "r²SCAN+rVV10": [1.7, 3.7, 5.2], "optB88-vdW": [3.9, 5.6, 6.8], "RPBE": [3.8, 5.5, 6.7], "range": [2.2, 1.9, 1.6], "range_without_RPBE": [2.2, 1.9, 1.6]}}, "backward": {"rev-vdW-DF2_zero_point_change_to_the_top_eV": -0.01, "rev-vdW-DF2_prefactor_over_the_top_at_300_°C_per_s": "5.3e+12", "log10_rate_constant_per_s": {"rev-vdW-DF2": [1.7, 3.6, 5.0], "r²SCAN+rVV10": [0.8, 2.9, 4.4], "optB88-vdW": [2.0, 3.9, 5.2], "RPBE": [1.8, 3.7, 5.1], "range": [1.2, 1.0, 0.8], "range_without_RPBE": [1.2, 1.0, 0.8]}}}, "in_rev-vdW-DF2": {"apart": {"CH3C(CH)N*": "C to 3 Ni; C to 1 Ni; N to 3 Ni", "CH3CN*": "C to 3 Ni; N to 3 Ni", "CH*": "C to 3 Ni"}, "along_the_path": {"before": {"eV_against_the_top_on_the_structures_mesh": -0.94, "parting_C1–C3_Å": 1.45, "bonded": "C to 3 Ni; C to 1 Ni; N to 3 Ni"}, "top": {"eV_against_the_top_on_the_structures_mesh": 0.0, "parting_C1–C3_Å": 1.97, "bonded": "C to 3 Ni; C to 1 Ni; N to 2 Ni"}, "after": {"eV_against_the_top_on_the_structures_mesh": -0.76, "parting_C1–C3_Å": 3.22, "bonded": "C to 3 Ni (×2); N to 3 Ni"}}, "at_the_top": {"bonds_to_the_slab_Å": {"C1–Ni(s)": [1.85, 1.89, 1.91], "C3–Ni(s)": [1.91], "N8–Ni(s)": [1.87, 1.9]}, "own_bonds_Å": {"C1–H2": 1.1, "C3–C4": 1.49, "C4–H5": 1.1, "C4–H6": 1.1, "C4–H7": 1.1, "C3–N8": 1.29}, "bader_charge_e": -0.82, "bader_charges_e": {"C1": -0.46, "H2": 0.08, "C3": 0.5, "C4": 0.04, "H5": 0.04, "H6": 0.05, "H7": 0.04, "N8": -1.1}, "work_function_eV": {"clean": 5.33, "with_it": 4.48}, "d_band_centre_of_the_bonded_atoms_when_clean_eV": -1.46, "moment_of_the_cell_μB": {"clean": 41.45, "with_it": 39.15}, "largest_move_of_a_slab_atom_Å": 0.13, "wavenumbers_cm-1": "416i 119 138 144 208 311 345 414 425 518 567 598 845 921 972 1029 1335 1409 1416 1440 2935 2985 2995 3041", "structure_Å": "C1 0.00 0.00 1.28; H2 -0.07 0.33 2.32; C3 0.40 -1.84 1.87; C4 -0.31 -2.17 3.14; H5 -1.30 -1.68 3.17; H6 -0.45 -3.26 3.21; H7 0.29 -1.84 4.00; N8 1.51 -2.34 1.44; Ni(s) -0.15 -1.47 0.08; Ni(s) -1.30 0.68 0.08; Ni(s) 1.21 0.69 0.06; Ni(s) 1.23 -3.67 0.10; Ni(s) 2.49 -1.49 0.09"}}, "run_times": ["a search for a fragment's poses with the learned potential PET-MAD (72 atoms): 967 s on 16 vCPUs (Intel Xeon).", "a search for a step's saddles with the learned potential PET-MAD (72 atoms): 1,875 s on 16 vCPUs (Intel Xeon).", "rev-vdW-DF2 search for a saddle and its ends in our DFT code, with the learned potential PET-MAD choosing the steps, 2 runs (72 atoms): 508 to 1,113 s each on 16 vCPUs (AMD EPYC).", "rev-vdW-DF2 relaxation of a slab in our DFT code (64 atoms): 78 s on 16 vCPUs (AMD EPYC).", "rev-vdW-DF2 single point on a slab in our DFT code, with a search for lower electronic states, 3 runs (64 to 72 atoms): 145 to 804 s each on 16 vCPUs (AMD EPYC, Intel Xeon).", "r²SCAN+rVV10 single point on a slab in our DFT code, with a search for lower electronic states, 2 runs (64 to 72 atoms): 550 to 1,700 s each on 16 vCPUs (Intel Xeon).", "optB88-vdW single point on a slab in our DFT code, with a search for lower electronic states, 2 runs (64 to 72 atoms): 153 to 158 s each on 16 vCPUs (AMD EPYC).", "RPBE single point on a slab in our DFT code, with a search for lower electronic states, 2 runs (64 to 72 atoms): 266 to 316 s each on 16 vCPUs (Intel Xeon).", "searches for saddles and their ends with a learned potential, and not DFT (72 atoms): 18 s on one shared H100.", "rev-vdW-DF2 force constants of an adsorbate by finite differences in our DFT code, 2 runs (72 atoms): 538 to 1,460 s each on 16 vCPUs (AMD EPYC, Intel Xeon)."]}